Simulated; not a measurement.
{"formula": "InGaSb2", "space_group": "I-42d", "property": "shifts of the vibrations at Γ with pressure", "method": {"name": "harmonic modes at Γ, from force constants by displacements in r²SCAN+rVV10, in cells with 1% less and more volume, with the shape and atoms relaxed", "program": "The DFT code, with our own scripts for the modes and their slopes", "known_error": "In our tests on 14 insulators without moments, half of 62 measured slopes, all under 10 cm⁻¹ per GPa, were met within 0.4, and nine in ten within 1.1."}, "notes": ["A Grüneisen parameter is −d ln ν/d ln V, and a slope is that times the frequency over the bulk modulus, both at zero pressure and 0 K.", "Under 50 cm⁻¹ neither a Grüneisen parameter nor a slope counts as a value, since a small error in the forces can change them much.", "In our tests, two codes' Grüneisen parameters differed by up to 0.15 for lines above 170 cm⁻¹, and mostly by up to 0.4 for those from 90 to 150, and none under 90 was compared. For a line near 90 cm⁻¹ that pressure softens fast, they were −5.9 and −4.4.", "Polar modes are taken at their transverse frequencies.", "The values leave out spin–orbit coupling.", "The remaining notes are on the crystal's structure and ground state.", "The ground state's two gaps alone don't show whether spin–orbit coupling has inverted the bands.", "With spin–orbit coupling a gap in r²SCAN+rVV10 is usually too narrow, unless the bands are inverted, so it needn't be nearer the real one than the gap without."], "caution": "The crystal's structure or ground state is in some doubt; see the notes after the results.", "values": {"highest_mode_slope_cm-1_per_GPa": 6.6, "highest_mode_gruneisen_parameter": 1.54, "least_gruneisen_parameter_of_modes_from_50_cm-1": -0.4, "modes": [{"frequency_cm-1": 45, "symmetry": "E", "allowed_in": "Raman and infrared", "gruneisen_parameter": null, "slope_cm-1_per_GPa": null, "kinetic_energy_and_motion": "Sb 48%, In 40%"}, {"frequency_cm-1": 63, "symmetry": "B1", "allowed_in": "Raman", "gruneisen_parameter": -0.3, "slope_cm-1_per_GPa": -0.4, "kinetic_energy_and_motion": "In 43%, Sb 41%, Ga 16%"}, {"frequency_cm-1": 64, "symmetry": "B2", "allowed_in": "Raman and infrared", "gruneisen_parameter": -0.3, "slope_cm-1_per_GPa": -0.4, "kinetic_energy_and_motion": "Sb 44%, In 31%, Ga 25%"}, {"frequency_cm-1": 72, "symmetry": "E", "allowed_in": "Raman and infrared", "gruneisen_parameter": -0.4, "slope_cm-1_per_GPa": -0.6, "kinetic_energy_and_motion": "Sb 55%, Ga 28%, In 17%"}, {"frequency_cm-1": 137, "symmetry": "A2", "allowed_in": "neither Raman nor infrared", "gruneisen_parameter": 1.4, "slope_cm-1_per_GPa": 3.6, "kinetic_energy_and_motion": "Sb 100%"}, {"frequency_cm-1": 137, "symmetry": "A1", "allowed_in": "Raman", "gruneisen_parameter": 1.4, "slope_cm-1_per_GPa": 3.7, "kinetic_energy_and_motion": "Sb 100%"}, {"frequency_cm-1": 153, "symmetry": "A2", "allowed_in": "neither Raman nor infrared", "gruneisen_parameter": 1.3, "slope_cm-1_per_GPa": 4.0, "kinetic_energy_and_motion": "Sb 100%"}, {"frequency_cm-1": 154, "symmetry": "E", "allowed_in": "Raman and infrared", "gruneisen_parameter": 1.2, "slope_cm-1_per_GPa": 3.8, "kinetic_energy_and_motion": "In 61%, Ga 28%; stretches In–Sb"}, {"frequency_cm-1": 171, "symmetry": "B1", "allowed_in": "Raman", "gruneisen_parameter": 1.15, "slope_cm-1_per_GPa": 3.9, "kinetic_energy_and_motion": "In 57%, Sb 28%, Ga 15%; stretches In–Sb"}, {"frequency_cm-1": 177, "symmetry": "E", "allowed_in": "Raman and infrared", "gruneisen_parameter": 1.56, "slope_cm-1_per_GPa": 5.4, "kinetic_energy_and_motion": "Sb 52%, In 47%; stretches In–Sb"}, {"frequency_cm-1": 180, "symmetry": "B2", "allowed_in": "Raman and infrared", "gruneisen_parameter": 1.31, "slope_cm-1_per_GPa": 4.7, "kinetic_energy_and_motion": "Sb 59%, In 41%; stretches In–Sb"}, {"frequency_cm-1": 199, "symmetry": "E", "allowed_in": "Raman and infrared", "gruneisen_parameter": 1.64, "slope_cm-1_per_GPa": 6.4, "kinetic_energy_and_motion": "Ga 55%, Sb 40%; stretches Ga–Sb"}, {"frequency_cm-1": 208, "symmetry": "B1", "allowed_in": "Raman", "gruneisen_parameter": 1.53, "slope_cm-1_per_GPa": 6.2, "kinetic_energy_and_motion": "Ga 69%, Sb 31%; stretches Ga–Sb"}, {"frequency_cm-1": 211, "symmetry": "E", "allowed_in": "Raman and infrared", "gruneisen_parameter": 1.47, "slope_cm-1_per_GPa": 6.1, "kinetic_energy_and_motion": "Ga 60%, Sb 37%; stretches Ga–Sb"}, {"frequency_cm-1": 217, "symmetry": "B2", "allowed_in": "Raman and infrared", "gruneisen_parameter": 1.54, "slope_cm-1_per_GPa": 6.6, "kinetic_energy_and_motion": "Ga 59%, Sb 41%; stretches Ga–Sb"}], "bulk_modulus_GPa": 51, "percent_change_of_axes_for_1_percent_of_volume": {"a": 0.33, "c": 0.33}}, "structure": {"cell": {"a": 6.322, "c": 12.56}, "sites": [["In", "4a", 0, 0, 0], ["Ga", "4b", 0, 0, 0.5], ["Sb", "8d", 0.2729, 0.25, 0.125]], "relaxed_in": "r²SCAN+rVV10", "starting_structure": "a calculated one from the Alexandria database"}, "ground_state": {"method": "r²SCAN+rVV10", "program": "dft", "energy_above_hull_meV_per_atom": 5, "magnetic_order": "none"}, "notes_on_the_results": {"notes": ["A separate calculation of its harmonic spectrum, by frozen waves, found no imaginary mode at its own wavevectors.", "The remaining notes are on the crystal's structure and ground state.", "In r²SCAN+rVV10, a gap as narrow as this crystal's is often half the real one, or less."]}, "run_times": {"this_property": ["r²SCAN+rVV10 relaxation in a fixed cell, 5 runs (8 atoms, 147 k-points): from 7 s to 9 s (both of those: 1 step) on 16 vCPUs (AMD EPYC), summing to 39 s.", "r²SCAN+rVV10 finite-difference Γ-point phonons with their ground state, 4 runs (8 atoms): from 53 s (147 k-points) to 3.3 min (600 k-points) on 16 vCPUs (AMD EPYC), summing to 9.7 min.", "Together these used 2.8 vCPU-hours."]}}